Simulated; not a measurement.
{"material": "amorphous SiO₂/largely crystalline HfO₂ with an oxide layer of 75% Ga and 25% Ti", "family": "dipole layers between amorphous silica and largely crystalline hafnia", "design": {"dopant": "Ga", "codopant": "Ti", "share": 25}, "added_cations_1e14_per_cm2": {"Ga": 5.44, "Ti": 1.81}, "method": "Learned potentials made this structure. NEP89 quenched the two films, and PET-MAD relaxed them, and then, with every mass set to 25 u, melted the middle of the stack at 5000 K, held it at 3200 K for 4.5 ps, cooled it to 1400 K in 9 ps and then to 100 K, and relaxed it. r²SCAN at 500 eV (PAW, Γ point, dipole correction) then relaxed it for up to 12 steps, towards 0.12 eV/Å. Atoms tagged 0 stayed where the potentials put them, and those tagged 2 moved as one body. The undoped stacks' and crystalline oxides' values were calculated beforehand in the DFT code, with the same PAW files. A threshold shift is the vacuum step of a blank, which is the same stack with a layer of HfO₂, less this stack's.", "check_against_measurements": "This method missed its check: for six elements, differences between mean shifts were 0.32 V off, where 0.25 was allowed and predicting no change gives 0.44. That supports a large change's direction, and not its size. The other quantities are unchecked. No measured shift was compared for Ga. Measured with Ti alone, in other stacks: about +0.25 V for 1 nm of its oxide (Maeng et al., Applied Physics Letters 96, 082905, 2010).", "limits": "There is no silicon channel, gate metal or fixed charge, and the layer was put at the interface by hand. The potentials have no explicit long-range electrostatics. PET-MAD's energies favour large dipoles more than r²SCAN's do, so it probably exaggerates differences between layers. The slab's free faces can set its gap. The melt's height is fixed by an assumed volume for each oxide, which the added thickness mostly repeats.", "note": "This is one small glass. Its step scatters from glass to glass by 0.6 to 1.2 V, depending on the layer, so only the mean of many is a prediction. A state's shares are as the DFT code divides it among the atoms, and another division would give other shares.", "zero_of_the_shifts": "The blank only adds HfO₂ to HfO₂, which should shift nothing, yet its vacuum step lies 0.26 ± 0.05 V from that of the stack with no layer, for an unknown cause. So the zero of these shifts is unsure by about that much, and those from the blank were mostly more negative than the measured ones.", "threshold_shift_of_all_cells_V": {"mean": 0.077, "standard_error": 0.066, "cells": 128, "mean_from_the_stack_with_no_layer": 0.342}, "r2SCAN": {"vacuum_step_hafnia_less_silica_eV": -1.08, "slab_gap_eV": 3.975, "highest_filled_state_shares": {"Si": 0.0, "O": 0.95, "Hf": 0.05, "Ga": 0.0, "Ti": 0.0}, "lowest_empty_state_shares": {"Si": 0.0, "O": 0.28, "Hf": 0.05, "Ga": 0.04, "Ti": 0.63}, "threshold_shift_V": -0.837, "largest_force_left_eV_per_angstrom": 0.078, "dopants": {"Ga": {"effective_coordination_number": 3.88, "oxygen_bond_angstrom": 1.839, "share_of_its_oxygens_on_Si": 0.33, "share_of_its_oxygens_on_Hf": 0.57}, "Ti": {"effective_coordination_number": 3.93, "oxygen_bond_angstrom": 1.827, "share_of_its_oxygens_on_Si": 0.12, "share_of_its_oxygens_on_Hf": 0.5}}, "Si_O_Si_bridges": 44, "oxygens_on_one_Si": 8, "O_O_bonds": 0}, "structure_from_the_learned_potentials": {"cell_angstrom": [10.5, 10.5, 29.0], "elements": "Si Si O O Si O Si O O O O O Si O O O Si O O O O Si O O Si O O O O O Si O O O O O O Si O O Si O O O Si O O O O O O Si O Si O O O Si O Si Si O Si Si Si Si Si O Si O Si O O O O Hf O Hf O O Hf O O Hf Hf Hf O Hf Hf O Hf O O O O O O O O Hf Hf O O O Hf Hf O Hf O O O O O Hf O O Hf Hf O O O Hf O O O O O Hf O O O Hf Hf O O O O Hf Hf Hf O O O O Ga O O Ga O Ga Ti O O O Ga Ti O O O O Ga O Ga O O", "tags": "111011001010100101001111001110011000111011100111001000000111101000000110222122221111121121111222212122212212221121122211112111211122212211212121111111111111111111111", "positions_angstrom": [[7.9, 9.392, 13.347], [0.637, 4.921, 11.548], [6.784, 9.116, 14.526], [8.092, 8.083, 7.941], [0.237, 2.905, 9.302], [8.779, 8.196, 12.731], [3.524, 4.917, 7.966], [3.116, 3.634, 7.022], [3.543, 0.041, 11.153], [4.098, 6.416, 5.474], [4.464, 4.588, 11.954], [0.769, 2.7, 6.045], [6.164, 4.883, 14.985], [2.774, 8.664, 6.444], [2.64, 6.227, 7.607], [7.592, 1.556, 9.986], [5.498, 5.743, 6.106], [0.345, 4.398, 10.01], [1.29, 6.825, 5.518], [4.812, 10.078, 6.038], [1.341, 9.421, 12.771], [3.536, 5.502, 10.999], [2.137, 5.386, 11.711], [5.428, 9.234, 10.032], [6.309, 0.128, 6.232], [5.06, 5.32, 7.613], [6.042, 6.682, 9.899], [3.865, 7.134, 11.012], [3.467, 4.758, 9.562], [6.863, 2.955, 7.676], [2.055, 2.389, 7.001], [5.118, 1.492, 9.482], [6.058, 7.954, 12.251], [10.346, 6.828, 7.86], [1.585, 2.335, 8.56], [8.13, 5.674, 8.954], [0.282, 1.356, 13.452], [7.387, 1.47, 11.613], [6.003, 2.183, 12.116], [6.619, 6.899, 6.05], [10.209, 2.233, 12.203], [0.008, 1.922, 10.604], [9.368, 7.715, 10.196], [3.594, 10.123, 8.473], [2.75, 7.057, 6.213], [10.398, 6.242, 12.085], [6.582, 4.131, 10.626], [7.932, 5.997, 11.57], [6.418, 1.572, 5.473], [9.166, 7.465, 5.619], [1.182, 2.413, 17.927], [3.431, 10.082, 6.867], [10.021, 4.987, 6.108], [7.791, 7.989, 6.333], [2.642, 0.963, 6.503], [6.151, 4.342, 5.499], [6.517, 0.387, 7.818], [5.369, 7.824, 10.811], [9.02, 9.846, 14.486], [4.425, 0.024, 9.801], [5.862, 3.802, 12.077], [9.66, 3.036, 8.028], [7.154, 5.572, 10.224], [9.029, 7.041, 8.78], [10.364, 6.546, 6.249], [6.956, 3.012, 6.042], [6.589, 1.735, 8.703], [8.534, 3.008, 5.646], [9.867, 3.431, 6.454], [0.288, 3.706, 12.539], [9.116, 7.074, 11.663], [7.341, 9.453, 5.78], [5.947, 7.478, 23.521], [8.339, 9.227, 21.513], [3.14, 0.477, 23.468], [5.309, 3.845, 18.01], [5.618, 2.228, 21.71], [9.756, 0.474, 21.999], [5.946, 0.478, 23.521], [3.09, 9.229, 21.511], [0.508, 9.76, 14.471], [1.046, 9.123, 18.169], [8.935, 5.416, 17.958], [2.673, 2.48, 19.336], [10.498, 4.101, 18.19], [7.091, 9.227, 23.098], [9.024, 9.808, 17.499], [7.96, 2.275, 19.489], [4.505, 7.478, 21.994], [0.959, 6.045, 17.654], [2.744, 9.281, 19.451], [1.803, 7.386, 19.846], [6.925, 7.721, 19.323], [5.618, 5.727, 21.709], [3.089, 2.229, 21.512], [0.698, 0.474, 23.524], [3.089, 5.731, 21.512], [7.422, 4.363, 15.866], [8.388, 3.978, 23.473], [7.728, 5.786, 19.39], [1.843, 5.725, 23.099], [5.947, 3.979, 23.522], [0.368, 9.226, 21.711], [4.053, 9.454, 17.908], [7.092, 5.727, 23.099], [1.842, 2.225, 23.099], [7.728, 1.312, 15.501], [7.092, 2.226, 23.099], [0.697, 3.976, 23.527], [3.138, 3.977, 23.467], [3.253, 4.396, 17.645], [4.313, 7.49, 19.798], [8.339, 2.229, 21.514], [5.293, 7.729, 18.028], [1.537, 4.26, 19.618], [3.139, 7.478, 23.47], [9.755, 7.475, 21.999], [4.506, 3.978, 21.995], [4.265, 0.401, 19.95], [9.443, 3.822, 19.904], [4.1, 2.06, 17.938], [2.909, 5.748, 19.274], [0.367, 5.725, 21.712], [6.914, 0.454, 19.606], [2.411, 5.613, 15.09], [9.39, 7.571, 19.757], [0.366, 2.226, 21.714], [5.335, 0.523, 18.282], [4.206, 4.036, 19.845], [9.188, 2.262, 17.891], [0.699, 7.475, 23.524], [1.844, 9.224, 23.098], [9.755, 3.975, 22.0], [5.818, 6.468, 15.049], [8.388, 7.478, 23.473], [8.388, 0.476, 23.471], [6.629, 2.239, 17.732], [8.134, 9.358, 19.31], [4.506, 0.479, 21.996], [0.247, 0.547, 18.064], [5.617, 9.228, 21.708], [9.514, 0.453, 19.82], [8.339, 5.73, 21.514], [6.826, 3.952, 19.57], [5.433, 7.89, 13.976], [5.004, 4.041, 15.792], [10.02, 3.386, 15.859], [0.773, 2.275, 15.092], [6.442, 4.38, 13.467], [7.792, 10.036, 16.056], [8.265, 2.791, 16.261], [7.471, 10.464, 12.225], [5.952, 5.79, 18.049], [2.488, 2.669, 14.966], [3.075, 9.391, 12.451], [2.019, 6.85, 16.236], [3.825, 8.671, 13.909], [0.671, 0.594, 15.995], [1.071, 8.169, 15.476], [3.449, 6.99, 17.421], [0.36, 7.494, 18.716], [8.595, 2.286, 12.303], [3.148, 4.076, 15.781], [1.776, 0.596, 19.495], [6.497, 9.448, 17.354]]}, "structure_after_r2SCAN": {"cell_angstrom": [10.5, 10.5, 29.0], "elements": "Si Si O O Si O Si O O O O O Si O O O Si O O O O Si O O Si O O O O O Si O O O O O O Si O O Si O O O Si O O O O O O Si O Si O O O Si O Si Si O Si Si Si Si Si O Si O Si O O O O Hf O Hf O O Hf O O Hf Hf Hf O Hf Hf O Hf O O O O O O O O Hf Hf O O O Hf Hf O Hf O O O O O Hf O O Hf Hf O O O Hf O O O O O Hf O O O Hf Hf O O O O Hf Hf Hf O O O O Ga O O Ga O Ga Ti O O O Ga Ti O O O O Ga O Ga O O", "tags": "111011001010100101001111001110011000111011100111001000000111101000000110222122221111121121111222212122212212221121122211112111211122212211212121111111111111111111111", "positions_angstrom": [[7.817, 9.464, 13.266], [0.611, 5.012, 11.492], [6.658, 9.303, 14.418], [8.092, 8.083, 7.941], [0.245, 2.95, 9.277], [8.729, 8.249, 12.742], [3.524, 4.917, 7.966], [3.116, 3.634, 7.022], [3.46, 0.197, 11.094], [4.098, 6.416, 5.474], [4.432, 4.574, 11.948], [0.769, 2.7, 6.045], [6.075, 5.114, 14.832], [2.774, 8.664, 6.444], [2.64, 6.227, 7.607], [7.601, 1.604, 9.959], [5.498, 5.743, 6.106], [0.359, 4.46, 9.953], [1.29, 6.825, 5.518], [4.812, 10.078, 6.038], [1.161, 9.574, 12.658], [3.52, 5.489, 10.982], [2.126, 5.386, 11.7], [5.358, 9.293, 10.043], [6.309, 0.128, 6.232], [5.06, 5.32, 7.613], [6.072, 6.757, 9.86], [3.862, 7.105, 10.952], [3.456, 4.727, 9.554], [6.863, 2.955, 7.676], [2.055, 2.389, 7.001], [5.112, 1.534, 9.457], [6.021, 8.023, 12.194], [10.346, 6.828, 7.86], [1.585, 2.335, 8.56], [8.13, 5.674, 8.954], [0.271, 1.517, 13.368], [7.36, 1.514, 11.57], [5.975, 2.213, 12.08], [6.619, 6.899, 6.05], [10.143, 2.352, 12.137], [-0.023, 1.992, 10.575], [9.325, 7.774, 10.177], [3.594, 10.123, 8.473], [2.75, 7.057, 6.213], [10.422, 6.364, 12.012], [6.559, 4.183, 10.604], [7.928, 6.047, 11.562], [6.418, 1.572, 5.473], [9.166, 7.465, 5.619], [1.024, 2.874, 17.686], [3.431, 10.082, 6.867], [10.021, 4.987, 6.108], [7.791, 7.989, 6.333], [2.642, 0.963, 6.503], [6.151, 4.342, 5.499], [6.517, 0.387, 7.818], [5.325, 7.858, 10.763], [8.893, 10.047, 14.389], [4.39, 0.09, 9.786], [5.848, 3.831, 12.045], [9.66, 3.036, 8.028], [7.145, 5.622, 10.216], [9.029, 7.041, 8.78], [10.364, 6.546, 6.249], [6.956, 3.012, 6.042], [6.589, 1.735, 8.703], [8.534, 3.008, 5.646], [9.867, 3.431, 6.454], [0.152, 3.841, 12.483], [9.092, 7.149, 11.652], [7.341, 9.453, 5.78], [5.732, 7.963, 23.299], [8.124, 9.712, 21.291], [2.925, 0.962, 23.246], [5.174, 4.296, 17.805], [5.403, 2.713, 21.488], [9.541, 0.959, 21.777], [5.732, 0.963, 23.299], [2.875, 9.713, 21.289], [0.372, 10.053, 14.362], [0.846, 9.581, 17.988], [8.858, 5.99, 17.769], [2.509, 2.932, 19.114], [10.332, 4.555, 18.004], [6.876, 9.712, 22.876], [8.856, 10.231, 17.336], [7.77, 2.708, 19.267], [4.29, 7.962, 21.772], [0.867, 6.442, 17.462], [2.539, 9.729, 19.231], [1.596, 7.831, 19.598], [6.732, 8.169, 19.181], [5.403, 6.212, 21.487], [2.874, 2.714, 21.29], [0.483, 0.959, 23.302], [2.874, 6.216, 21.29], [7.298, 4.728, 15.82], [8.173, 4.463, 23.251], [7.568, 6.243, 19.166], [1.628, 6.21, 22.877], [5.732, 4.464, 23.3], [0.153, 9.711, 21.489], [3.866, 9.904, 17.708], [6.877, 6.212, 22.877], [1.628, 2.71, 22.877], [7.561, 1.612, 15.298], [6.877, 2.711, 22.877], [0.482, 4.46, 23.305], [2.923, 4.462, 23.245], [3.109, 4.862, 17.414], [4.104, 7.954, 19.594], [8.124, 2.713, 21.292], [5.127, 8.176, 17.867], [1.354, 4.699, 19.408], [2.924, 7.963, 23.248], [9.54, 7.96, 21.777], [4.291, 4.463, 21.773], [4.054, 0.892, 19.724], [9.237, 4.298, 19.672], [3.94, 2.528, 17.731], [2.712, 6.204, 19.05], [0.152, 6.21, 21.49], [6.707, 0.901, 19.41], [2.33, 5.948, 14.826], [9.225, 8.07, 19.548], [0.152, 2.711, 21.492], [5.144, 0.971, 18.076], [4.024, 4.511, 19.623], [9.033, 2.706, 17.685], [0.484, 7.96, 23.302], [1.629, 9.709, 22.876], [9.54, 4.46, 21.778], [5.682, 6.664, 14.814], [8.173, 7.963, 23.252], [8.173, 0.961, 23.25], [6.468, 2.647, 17.529], [7.935, 9.803, 19.128], [4.292, 0.964, 21.774], [0.067, 0.996, 17.89], [5.402, 9.713, 21.486], [9.299, 0.942, 19.619], [8.124, 6.214, 21.292], [6.661, 4.408, 19.335], [5.283, 8.12, 13.851], [4.882, 4.307, 15.613], [9.842, 3.685, 15.567], [0.679, 2.582, 14.969], [6.465, 4.444, 13.402], [7.635, 10.365, 15.894], [8.123, 3.103, 16.042], [7.445, 10.485, 12.085], [5.824, 6.254, 17.82], [2.385, 2.977, 14.807], [2.893, 9.608, 12.378], [1.931, 7.157, 16.014], [3.686, 8.907, 13.812], [0.555, 0.92, 15.866], [0.896, 8.468, 15.38], [3.331, 7.424, 17.19], [0.156, 7.924, 18.439], [8.539, 2.345, 12.278], [3.026, 4.42, 15.578], [1.586, 1.061, 19.285], [6.33, 9.859, 17.189]]}, "run_times": ["melt and quench of 2 cells with the learned potential PET-MAD, 64 runs (165 atoms): 2,139 to 5,651 s each on 4 vCPUs (AMD EPYC, Intel Xeon).", "r²SCAN relaxation, 128 runs (165 atoms): 107 to 778 s each on 16 vCPUs (AMD EPYC, Intel Xeon).", "HSE06 single point, 4 runs (165 atoms): 545 to 797 s each on 16 vCPUs (AMD EPYC)."]}